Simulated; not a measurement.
{"formula": "Sr2YTaO6", "space_group": "P2_1/c", "property": "the electronic and static permittivities, Born charges and optical vibrations at Γ", "method": {"name": "the dielectric response, starting from the crystal as relaxed in BLYP", "program": "our DFT code", "run_in": "BLYP", "as_run": ["Our DFT code calculated the response to a field and the vibrations at Γ by perturbation theory in BLYP, for the relaxed crystal."], "by_quantity": ["birefringence: BLYP, of the electrons alone, at long wavelengths; in size", "refractive index: BLYP, of the electrons alone, at long wavelengths"], "in_general": "Perturbation theory gives the electronic permittivity and, except in most magnets, the Born charges. Where it can't take the ground state's functional, another stands in. Harmonic vibrations give the ions' part. Against measurements, r²SCAN's electronic permittivity was typically 5% off (HSE06's 2%), at worst 31% high or 66% low, and the top frequency 3%. Across 120 crystals, r²SCAN's static permittivity was typically 4% off below 20, and 21% above. Our DFT code gives the electrons' response and force constants. A repeat uses VASP. Our own scripts take slopes where runs give only forces or Berry phases, impose symmetry and sum rules, find the modes, and apply Gonze and Lee's formulas."}, "notes": ["Our DFT code calculated the response to a field and the vibrations at Γ by perturbation theory in BLYP, for the relaxed crystal."], "values": {"electronic_permittivity": 4.26, "static_permittivity": 32.4, "refractive_index": 2.063, "birefringence": 0.011, "lowest_optical_vibration_at_Γ_in_cm⁻¹": 82, "highest_vibration_at_Γ_without_the_longitudinal_shift_in_cm⁻¹": 745, "highest_vibration_at_Γ_with_the_longitudinal_shift_in_cm⁻¹": 745}, "structure": {"cell": {"a": 5.89, "b": 5.984, "c": 10.225, "beta": 124.99}, "sites": [["Sr", "4e", 0.258, 0.0369, 0.7494], ["Y", "2a", 0, 0, 0], ["Ta", "2d", 0.5, 0, 0.5], ["O", "4e", 0.1836, 0.0254, 0.2657], ["O", "4e", 0.2679, 0.6972, 0.0414], ["O", "4e", 0.3513, 0.2263, 0.0457]], "relaxed_in": "BLYP", "starting_structure": "a measured one from the Crystallography Open Database"}, "notes_on_the_results": {"notes": ["Electronic permittivity ε∞, with the ions held: 4.26 along b, and from 4.23 to 4.27 in the plane of a and c, with a mean of 4.26. Well below the gap and above the vibrations, the mean gives a refractive index of 2.063, and the birefringence is 0.011.", "Born charges in e, as means over directions: Sr +2.48, Y +4.50, Ta +6.59, O1 −2.68 (principal values −4.35, −1.96 and −1.73), O2 −2.67 (principal values −4.35, −1.89 and −1.78), O3 −2.68 (principal values −4.39, −1.86 and −1.78).", "Static permittivity, with the ions free and the cell held: 31.4 along b, and from 29.4 to 36.4 in the plane of a and c, with a mean of 32.4. Of the 28.1 that the ions add to the mean, 3.70 comes from the vibration at 190 cm⁻¹ (kinetic energy 54% Y, 31% O and 11% Ta), 3.16 from that at 187 cm⁻¹ (47% Y, 34% O and 13% Ta) and 2.76 from that at 92 cm⁻¹ (35% Ta, 32% O, 17% Y and 16% Sr). The lowest vibration that adds 0.1 or more is at 88 cm⁻¹ (75% Sr and 18% Ta), and adds 0.46. The polar vibrations' mean frequency, weighted by what each adds and taken over inverse squares, is 150 cm⁻¹.", "Optical vibrations at Γ, without the longitudinal shift, run from 82 to 745 cm⁻¹, and number 57. The lowest one's kinetic energy is 40% Ta, 40% Sr and 14% O, and the highest one's 100% O. With the field that a long polar wave brings, the polar vibrations reach 654 cm⁻¹ at most, so the highest frequency is still the 745 of one that isn't polar."]}, "run_times": {"this_calculation": ["Our DFT code, BLYP DFPT Γ-point phonons, permittivity and Born charges with their ground state (20 atoms, 36 k-points, further k-points of its own for the field's response): 25 s on 16 vCPUs (AMD EPYC)."]}}